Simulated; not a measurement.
{"formula": "TlGeClF6", "space_group": "P1", "property": "orbital make-up of the electronic states", "method": {"name": "r²SCAN, with Löwdin's projections of the states", "program": "our DFT code", "known_error": "In our tests on 61 crystals, our DFT code and VASP agreed within 0.05 eV on a centre and 1 point on a share nine times in ten, but another choice of orbitals often changes a share by 10 to 60% of itself, and typically moves a centre by 0.1 eV, or by 0.3 for an early metal's d and 0.7 for a metal's p."}, "notes": ["Our DFT code projects the states on free atoms' orbitals, made orthogonal by Löwdin's method, and our own script averages over energy, so counts and shares are approximate.", "A shell's centre is the mean energy of the middle 80% of its filled states, over all its element's atoms, and its marks are the means around their 10% and 90% points. Its count includes its share of the bonds, so a formally empty shell has one too.", "What a shell has below the lowest energy that is counted, as in the 2s bands of N, O and F, is left out, so its count can be short.", "Energies are from the valence-band top, and states are counted down to −12 eV, or −17 for Tl 6s and Ge 4s. A shell may have gaps between its marks, so its centre is a mean and needn't be a level. Weight in a distant band can pull a mark far out, and the centre too.", "The shares of the highest filled and the lowest empty state are means over any states that are degenerate with them. Those within 0.3 eV can differ, since a flatter band nearby can outweigh that state.", "The rest of the states lies in shells that aren't named, such as most elements' outer s, or in no orbital, as between the atoms.", "These states are calculated without spin–orbit coupling, which would split Tl 6p.", "The remaining notes are on the crystal's structure and ground state.", "The gap of a halide in r²SCAN is typically 25 to 35% too narrow, by our tests."], "structure": {"cell": {"a": 4.621, "b": 5.337, "c": 5.489, "alpha": 96.98, "beta": 91.41, "gamma": 100.44}, "sites": [["Tl", "1a", 0, 0, 0], ["Ge", "1a", 0.9408, 0.4378, 0.6412], ["Cl", "1a", 0.4743, 0.9301, 0.1848], ["F", "1a", 0.072, 0.3007, 0.3584], ["F", "1a", 0.1564, 0.7558, 0.6438], ["F", "1a", 0.2339, 0.3364, 0.8161], ["F", "1a", 0.6446, 0.5166, 0.491], ["F", "1a", 0.737, 0.1202, 0.6999], ["F", "1a", 0.8311, 0.5661, 0.9473]], "relaxed_in": "r²SCAN", "starting_structure": "a calculated one from the Alexandria database"}, "values": {"filled_shells": {"Tl 6s": {"electrons_per_atom": 0.8, "centre_eV": -5.23, "lower_mark_eV": -8.7, "upper_mark_eV": -2.2}, "Tl 6p": {"electrons_per_atom": 0.6, "centre_eV": -3.07, "lower_mark_eV": -5.0, "upper_mark_eV": -0.9}, "Ge 4s": {"electrons_per_atom": 0.5, "centre_eV": -7.33, "lower_mark_eV": -7.5, "upper_mark_eV": -6.6}, "Ge 4p": {"electrons_per_atom": 0.7, "centre_eV": -4.45, "lower_mark_eV": -5.1, "upper_mark_eV": -3.1}, "Cl 3p": {"electrons_per_atom": 5.2, "centre_eV": -0.8, "lower_mark_eV": -3.5, "upper_mark_eV": 0.0}, "F 2p": {"electrons_per_atom": 5.6, "centre_eV": -2.54, "lower_mark_eV": -5.2, "upper_mark_eV": -1.0}}, "shares_within_0.3_eV_of_the_valence_band_top_percent": {"Cl 3p": 84, "F 2p": 14, "Tl 6p": 1, "the rest": 1}, "shares_within_0.3_eV_of_the_conduction_band_bottom_percent": {"Tl 6s": 52, "Cl 3p": 19, "F 2p": 16, "Ge 4s": 3, "Tl 6p": 2, "the rest": 8}, "shares_of_the_highest_filled_state_percent": {"Cl 3p": 86, "F 2p": 13, "the rest": 1}, "shares_of_the_lowest_empty_state_percent": {"Tl 6s": 53, "Cl 3p": 19, "F 2p": 15, "Ge 4s": 3, "Tl 6p": 2, "the rest": 8}}, "ground_state": {"method": "r²SCAN", "program": "our DFT code", "energy_above_hull_meV_per_atom": 33, "magnetic_order": "none"}, "run_times": {"this_property": ["Our DFT code, r²SCAN single point with density of states (9 atoms, 150 k-points, 1,320-point k-mesh for the density of states): 93 s on 16 vCPUs (Intel Xeon)."]}}